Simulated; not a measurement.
{"formula": "Cr6(P3O10)(P2O7)2", "space_group": "P2_1/m", "property": "relaxed structure and formation energy", "method": {"name": "r²SCAN+U (U = 1 eV on Cr)", "program": "dft", "known_error": "On oxides and halides with a U in our tests, it missed measured formation enthalpies by 0.03 eV per atom and volumes by 1% on average. Its competing phases and elements may have used any of our builds. Put on one zero, their energies agreed within 0.13 meV per atom in nine of ten, but about one magnetic run in fifty ended in another state."}, "notes": ["The hull is built from a list of measured and predicted phases of these elements, in the same method. Most of those were relaxed by a learned potential and then loosely by DFT, which in a few left the potential's cell as it was.", "The energies of the metals with a U, and of O₂, F₂ and Cl₂, each have a shift that is fitted to measured formation enthalpies.", "A label such as Cr1 counts that element's sites, in the structure's order.", "The formation energy is relative to Cr's fitted energy, black P (measured enthalpies usually start from red P or else from white P, which lies higher) and O₂'s fitted energy.", "Our list of phases has no other structure of this formula, so none was compared.", "The relaxed crystal is itself among the listed phases, one from the Materials Project.", "Its gap is called direct or indirect in the zone of the magnetic cell, which is twice as large as the crystal's primitive cell and folds its bands.", "In our tests on oxides, the gap in r²SCAN with a U missed measured ones by 0.5 eV on average, and was about as often too wide as too narrow.", "r²SCAN+U can choose the wrong magnetic order, or give one to a crystal that really has none."], "caution": "Some of these results are doubtful; see the notes after them.", "structure": {"cell": {"a": 5.277, "b": 27.452, "c": 6.358, "beta": 106.69}, "sites": [["Cr", "4f", 0.1917, 0.1865, 0.3069], ["Cr", "4f", 0.1622, 0.5994, 0.0584], ["Cr", "4f", 0.2267, 0.0513, 0.7042], ["P", "2e", 0.6345, 0.25, 0.1283], ["P", "4f", 0.3304, 0.1723, 0.8428], ["P", "4f", 0.2744, 0.609, 0.6052], ["P", "4f", 0.3351, 0.0301, 0.2175], ["O", "2e", 0.445, 0.25, 0.2687], ["O", "2e", 0.9299, 0.25, 0.2434], ["O", "4f", 0.1435, 0.1732, 0.9861], ["O", "4f", 0.096, 0.6273, 0.7413], ["O", "4f", 0.1593, 0.0537, 1.0066], ["O", "4f", 0.1104, 0.5938, 0.3739], ["O", "4f", 0.2065, 0.194, 0.62], ["O", "4f", 0.2073, 0.0349, 0.398], ["O", "4f", 0.4117, 0.5214, 0.1762], ["O", "4f", 0.4621, 0.1231, 0.8394], ["O", "4f", 0.3877, 0.5589, 0.7254], ["O", "4f", 0.4153, 0.7051, 0.0295], ["O", "4f", 0.5039, 0.1423, 0.3964]], "relaxed_in": "r²SCAN+U (U = 1 eV on Cr)", "before_relaxation": {"source": "a calculated one from the Materials Project", "space_group": "P2_1/m", "cell": {"a": 5.325, "b": 27.738, "c": 6.453, "beta": 106.95}, "sites": [["Cr", "4f", 0.1428, 0.1849, 0.2878], ["Cr", "4f", 0.193, 0.5976, 0.0725], ["Cr", "4f", 0.1983, 0.0473, 0.6926], ["P", "2e", 0.5669, 0.25, 0.1076], ["P", "4f", 0.2807, 0.1698, 0.8227], ["P", "4f", 0.3027, 0.6103, 0.6121], ["P", "4f", 0.3097, 0.0278, 0.2092], ["O", "2e", 0.3632, 0.25, 0.2361], ["O", "2e", 0.8586, 0.25, 0.2326], ["O", "4f", 0.0957, 0.1679, 0.9671], ["O", "4f", 0.1228, 0.6248, 0.7527], ["O", "4f", 0.1301, 0.0492, 0.9957], ["O", "4f", 0.1363, 0.5931, 0.3858], ["O", "4f", 0.1488, 0.1913, 0.6022], ["O", "4f", 0.1681, 0.0285, 0.3819], ["O", "4f", 0.4218, 0.5216, 0.1791], ["O", "4f", 0.4256, 0.1221, 0.8192], ["O", "4f", 0.4329, 0.5612, 0.7288], ["O", "4f", 0.476, 0.705, 0.0492], ["O", "4f", 0.4939, 0.1473, 0.3917]]}}, "values": {"formation_energy_eV_per_atom": -2.349, "energy_above_hull_meV_per_atom": 54, "band_gap_eV": 0.2, "gap_is_direct": true, "least_direct_gap_eV": 0.2, "density_g_per_cm3": 3.44, "volume_Å3_per_atom": 11.92, "magnetic_order": "antiferromagnetic", "kind_of_order_is_decided_in_this_method": true, "net_moment_μB_per_formula_unit": 0.0, "dimensions_of_bonding": 3, "is_polar": false, "nearest_neighbours_Å": {"P–O": 1.49, "Cr–O": 1.97}, "neighbours": {"Cr1": "6 O at 1.98 to 2.25 Å [CrO₆ octahedron, uneven bonds, angles 74 to 101°]", "Cr2": "6 O (4 at 2.01 to 2.11 and 2 at 2.51 to 2.55 Å) [1 more O at 2.93 Å]", "Cr3": "5 O (4 at 1.97 to 2.06 and 1 at 2.36 Å)", "P1, P2, P3 and P4": "4 O at 1.49 to 1.63 Å", "O1, O2, O4, O5 and O6": "1 P at 1.52 to 1.54 Å and 2 Cr at 2.05 to 2.25 Å", "O3, O9 and O10": "1 P at 1.51 to 1.52 Å and 2 Cr (1 at 2.01 and 1 at 2.36 to 2.55 Å)", "O7, O8 and O13": "1 P at 1.49 to 1.50 Å and 1 Cr at 1.97 to 1.99 Å (P–O–Cr 142 to 164°)", "O11 and O12": "2 P at 1.56 to 1.63 Å (136° apart)"}, "shortest_distances_of_other_pairs_Å": {"Cr–Cr": 3.16}, "lowest_mixture_of_other_formulas": [{"formula": "CrPO4", "space_group": "Imma", "share_of_atoms": 0.973, "formation_energy_eV_per_atom": -2.47, "structure_is_from": "the Materials Project"}, {"formula": "P", "share_of_atoms": 0.027}], "energy_above_that_mixture_meV_per_atom": 54}, "notes_on_the_results": {"notes": ["DFT reaches this structure both by itself and after a learned potential has taken the relaxation's first steps. No distortion of lower symmetry was looked for, except any that an order of spins or orbitals brings, so the crystal may be unstable against one.", "The crystal's relaxation moved far from the starting structure.", "Through its 6 O, Cr1 shares edges with 2 Cr, and corners with 6 P. Through its 6 O, Cr2 shares edges with 3 Cr, and corners with 6 P. Through its 5 O, Cr3 shares edges with 2 Cr, and corners with 5 P. Through its 4 O, P1 shares corners with 4 Cr and 2 P (P–O–P 136°). Through their 4 O, P2 to P4 each share corners with 5 Cr and 1 P (P–O–P 136°).", "Occupations of the d shells' natural orbitals, out of 1 for each spin, with U = 1 eV on Cr: Cr1, majority 0.98 × 3, 0.61, 0.23 and minority 0.17, 0.12, 0.06, 0.05, 0.04; Cr2, majority 0.99 × 2, 0.98, 0.96, 0.20 and minority 0.14, 0.06, 0.05, 0.04, 0.03; Cr3, majority 0.99 × 2, 0.98, 0.95, 0.21 and minority 0.15, 0.07, 0.05, 0.04, 0.03.", "The electrons with a U may settle in several states, and this is the lowest that a search found in this cell."]}, "run_times": {"relaxation_and_ground_state": ["The learned potential PET-OMat, first guess at the structure, which DFT may not use (74 atoms): 22 s on 4 vCPUs (AMD EPYC).", "r²SCAN+U single point, 69 runs (spin-polarised): from 29 s (74 atoms, 20 k-points) to 6.9 min (148 atoms, 54 k-points) on 16 vCPUs, summing to 95 min.", "r²SCAN+U search for the lowest filling of the orbitals, 3 runs (6 k-points, spin-polarised, light settings): from 1.9 min (148 atoms) to 5.5 min (74 atoms) on 16 vCPUs (AMD EPYC), summing to 10 min.", "r²SCAN+U relaxation, 4 runs (74 atoms, spin-polarised): from 52 s (20 k-points, 2 steps) to 4.3 min (42 k-points, 12 steps) on 16 vCPUs, summing to 10 min.", "r²SCAN+U single point with band energies, 2 runs (148 atoms, 54 k-points, spin-polarised): 7.5 min (bands at 32 k-points) and 11 min (bands at 73 k-points) on 16 vCPUs (AMD EPYC).", "Together these used 36 vCPU-hours."]}}